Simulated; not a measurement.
{"property": "segregation of a dopant, solute or vacancy to a planar fault", "host": "Al", "host_structure": "fcc", "fault": "coherent twin boundary on (1 1 1)", "guest": "Ir on a site of Al", "series": ["Guests on sites of Al at the coherent twin boundary on (1 1 1) in fcc Al"], "definition": "A segregation energy is that of the cell with the guest at a site, less that with it at the reference, 9.2 Å from the fault's middle. A negative one means that the fault binds the guest.", "method": "r²SCAN in VASP 6.6.1, with plane waves and PAW, in a fixed periodic cell of 192 sites, in which the faults lie 18 Å apart and the guest 9.8 Å from its images. The learned potential PET-MAD, which knows no charge, relaxed 15 starts, with the guest or its neighbours pushed off each site. r²SCAN relaxed every atom, from each ideal site, with no shake to break a start's symmetry. It took the PAW files Al and Ir_sv_GW, and our own optimiser moved the atoms. Any Bader charges are critic2's, on VASP's grid, and any moments are within the PAW spheres. The plane waves had a cutoff of 400 eV, with Gaussian smearing of 0.2 eV, and energies are taken to zero width. It was relaxed on 4×4×1 k-points, and its energy is on 10×10×2. Each final structure was run with and without spin, on the coarser mesh, and the lower state kept. PBEsol and RPBE repeated the main sites as single points on r²SCAN's structures, at 400 and 400 eV. The structures were scaled by 1.007 for PBEsol and 1.018 for RPBE, which brings the pure host to that functional's own volume. There is no spin–orbit coupling, and no vibration or temperature. Neighbours are listed out to 3.44 Å, or to 1.22 times the nearest one's distance if that is more. The clean fault's and the perfect crystal's values are from smaller cells, with their own meshes and cutoffs.", "known_errors": "No segregation energy has been checked directly. The changes that they imply in an intrinsic fault's energy missed their check against four measured alloys of Cu and Ag, with 5 to 10% of solute: all fell, as measured, but the median error was 75% (8 mJ/m²), and the three of Cu fell too far. Wider or longer cells, or denser k-meshes, moved the energies of ten substitutional solutes in nonmagnetic elemental metals by 0.005 eV (5%) on average, and at most by 0.02. Larger cells weren't tried in compounds. A search with three times the starts and no symmetry changed one of 13 cases drawn at random, none of them an interstitial, by over 0.01 eV. That was Ni in TiN, by 0.06, which can leave its site in several directions. A metal's expansion is an estimate, corrected by the finer mesh's stress and a guessed stiffness, and can differ by 0.05 Å from its relaxed structure's. Any checks and tests that are quoted were made in another program, our DFT code, on like cells. On six nonmagnetic solutes in metals, the two programs' segregation energies differed on average by 0.005 eV (6%) in r²SCAN, and 0.006 (9%) in PBEsol and RPBE.", "segregation_energy_on_the_site_nearest_the_fault's_middle_eV": {"r2SCAN": 0.002, "PBEsol": 0.006, "RPBE": 0.008}, "agreement": "Every method is within 0.01 of zero.", "lowest_site_near_the_fault": {"height_ang": -4.62, "segregation_energy_eV": {"r2SCAN": -0.026, "PBEsol": -0.028, "RPBE": -0.027}}, "sites": [{"height_ang": 0.0, "segregation_energy_eV": {"r2SCAN": 0.002, "PBEsol": 0.006, "RPBE": 0.008}, "r2SCAN": {"without_the_guest": {"stacking": "hexagonal", "neighbours_ang": "6 Al at 2.821, 6 Al at 2.838"}, "neighbours_ang": "6 Al at 2.753, 6 Al at 2.758", "move_off_the_site_ang": 0.0, "bader_charge_e": -4.1, "segregation_on_the_coarser_mesh_eV": -0.032}}, {"height_ang": -2.32, "segregation_energy_eV": {"r2SCAN": 0.185, "PBEsol": 0.177, "RPBE": 0.172}, "r2SCAN": {"without_the_guest": {"stacking": "cubic", "neighbours_ang": "9 Al at 2.820, 3 Al at 2.838"}, "neighbours_ang": "3 Al at 2.709, 6 Al at 2.753, 3 Al at 2.811", "move_off_the_site_ang": 0.05, "bader_charge_e": -4.1, "segregation_on_the_coarser_mesh_eV": 0.143}}, {"height_ang": -4.62, "segregation_energy_eV": {"r2SCAN": -0.026, "PBEsol": -0.028, "RPBE": -0.027}, "r2SCAN": {"without_the_guest": {"stacking": "cubic", "neighbours_ang": "9 Al at 2.820, 3 Al at 2.824"}, "neighbours_ang": "3 Al at 2.735, 6 Al at 2.755, 3 Al at 2.761", "move_off_the_site_ang": 0.02, "bader_charge_e": -4.2, "segregation_on_the_coarser_mesh_eV": -0.06}}, {"height_ang": -6.93, "segregation_energy_eV": {"r2SCAN": 0.016}, "r2SCAN": {"without_the_guest": {"stacking": "cubic", "neighbours_ang": "12 Al at 2.822"}, "neighbours_ang": "6 Al at 2.750, 6 Al at 2.756", "move_off_the_site_ang": 0.01, "bader_charge_e": -4.2, "segregation_on_the_coarser_mesh_eV": 0.01}}, {"height_ang": -9.24, "role": "the reference", "stands_at_eV": 0.0, "r2SCAN": {"without_the_guest": {"stacking": "cubic", "neighbours_ang": "12 Al at 2.821"}, "neighbours_ang": "6 Al at 2.750, 6 Al at 2.758", "move_off_the_site_ang": 0.0, "bader_charge_e": -4.2}}], "change_in_the_fault's_energy_for_each_percent_of_those_sites_mJ_per_m2": {"about": "It's an estimate for dilute guests spread at random, with no segregation. One part sums the energies on the 5 atomic planes of Al nearest the fault, and is uncertain by about 1.9, from the reference alone. The other is from the clean fault's energies in our DFT code under biaxial strains of ±2%, as each per cent changes the lattice by −0.138%, taken as alike along all axes.", "r2SCAN": 7.3, "its_parts": {"from_the_sites": 7.4, "from_the_lattice": -0.1}}, "relaxation_volume_at_the_reference_from_the_cell's_pressure_r2SCAN_ang3": -6.6, "clean_fault_r2SCAN": {"energy_mJ_per_m2": 64.7, "expansion_along_the_normal_ang": 0.02, "volume_for_each_site_ang3": 15.91}, "perfect_crystal_r2SCAN": {"space_group": "Fm-3m (225)", "unstrained_cell_to_which_the_indices_refer": {"a_ang": 3.989, "b_ang": 3.989, "c_ang": 3.989, "alpha": 90.0, "beta": 90.0, "gamma": 90.0}, "bulk_modulus_at_fixed_shape_and_sites_GPa": 93}, "structures_r2SCAN": {"about": "The atoms are those nearest the guest, in Å from it, with z along the fault's normal.", "cell_ang": [[8.462, -4.885, 0.0], [0.0, 9.771, 0.0], [0.0, 0.0, 36.941]], "at_a_height_of_0.0_ang": ["Ir 0.000 0.000 0.000", "Al -1.379 0.796 -2.246", "Al -1.379 0.796 2.246", "Al 0.000 -1.592 -2.246", "Al 0.000 -1.592 2.246", "Al 1.379 0.796 -2.246", "Al 1.379 0.796 2.246", "Al 1.358 2.401 0.000", "Al 2.758 -0.024 0.000", "Al -1.400 -2.377 0.000", "Al 1.400 -2.377 0.000", "Al -2.758 -0.024 0.000", "Al -1.358 2.401 0.000", "Al -2.857 -1.650 -2.318", "Al -2.857 -1.650 2.318", "Al 2.857 -1.650 -2.318", "Al 2.857 -1.650 2.318", "Al 0.000 3.299 -2.318", "Al 0.000 3.299 2.318", "Al -1.405 -0.811 -4.566", "Al -1.405 -0.811 4.566", "Al 0.000 1.623 -4.566", "Al 0.000 1.623 4.566", "Al 1.405 -0.811 -4.566", "Al 1.405 -0.811 4.566", "Al 4.198 0.797 -2.291", "Al 4.198 0.797 2.291", "Al -2.789 3.237 -2.291", "Al -2.789 3.237 2.291", "Al -1.409 -4.034 -2.291"], "at_the_reference": ["Ir 0.000 0.000 0.000", "Al 1.379 0.796 -2.243", "Al -1.379 -0.796 2.243", "Al 1.379 -0.796 2.243", "Al 0.000 -1.592 -2.243", "Al 0.000 1.592 2.243", "Al -1.379 0.796 -2.243", "Al 1.379 2.388 0.000", "Al 2.758 0.000 0.000", "Al -1.379 -2.388 0.000", "Al 1.379 -2.388 0.000", "Al -2.758 0.000 0.000", "Al -1.379 2.388 0.000", "Al 2.853 1.647 2.299", "Al -2.853 -1.647 -2.299", "Al 0.000 -3.294 2.299", "Al 2.853 -1.647 -2.299", "Al -2.853 1.647 2.299", "Al 0.000 3.294 -2.299", "Al 1.407 0.812 4.558", "Al -1.407 -0.812 -4.558", "Al 0.000 -1.625 4.558", "Al 1.407 -0.812 -4.558", "Al -1.407 0.812 4.558", "Al 0.000 1.625 -4.558", "Al -4.200 -0.800 2.280", "Al 2.792 3.237 -2.280", "Al -2.792 -3.237 2.280", "Al 4.200 0.800 -2.280", "Al -1.407 -4.037 -2.280"]}, "run_times": ["r²SCAN relaxation of the perfect crystal, in VASP (1 atoms): 258 s on 16 vCPUs (AMD EPYC).", "r²SCAN relaxation of a fault, with single points of it and of the perfect crystal, in VASP (16 atoms): 1,008 s on 32 vCPUs (AMD EPYC).", "a search of a guest's sites and forms on the learned potential PET-MAD (192 atoms): 61 s on 16 vCPUs (Intel Xeon).", "r²SCAN runs of the wide cell without a guest, in VASP, 2 runs (192 atoms): 4,410 to 6,340 s each on 32 vCPUs (AMD EPYC).", "r²SCAN relaxation and single point of a guest at one site, in VASP, 5 runs (192 atoms): 5,520 to 19,160 s each on 32 vCPUs (AMD EPYC, Intel Xeon).", "PBEsol search for the perfect crystal's volume, in VASP (1 atoms): 50 s on 16 vCPUs (AMD EPYC).", "PBEsol single points on r²SCAN's structures, in VASP, 4 runs (192 atoms): 4,622 to 5,714 s each on 32 vCPUs (AMD EPYC).", "RPBE search for the perfect crystal's volume, in VASP (1 atoms): 55 s on 16 vCPUs (AMD EPYC).", "RPBE single points on r²SCAN's structures, in VASP, 4 runs (192 atoms): 6,345 to 11,910 s each on 32 vCPUs (AMD EPYC, Intel Xeon)."]}